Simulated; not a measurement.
{"formula": "Cs2PaI2Cl4", "space_group": "I4/mmm", "property": "effective masses", "method": {"name": "r²SCAN+rVV10 without spin–orbit coupling or phonons, as the bare bands' conductivity masses, averaged over each edge's carriers at 300 K", "program": "The DFT code and BoltzTraP2 26.3.1"}, "notes": ["A carrier's mass is the harmonic mean over directions.", "The distance to the next band is the least at one k-point, among the states within 0.1 eV of the edge.", "A density-of-states mass is that of one band with both spins which would hold as many carriers.", "The moments are held in their order, which a real crystal may have lost at 300 K. Another order, even of nearly the same energy, can halve or double a heavy mass.", "Values are capped at 50 mₑ. A heavier mass is only rough, and the interpolation's noise can make it far too light.", "In reality an actinide's 5f bands are much changed by spin–orbit coupling and by correlation, which are left out, so the figures for any edge that is made of them are only a rough guide.", "Coordinates of k are in the reciprocal axes of the conventional cell.", "The remaining notes are on the crystal's structure and ground state.", "Few compounds of Pa have been made, so a missing competing phase is likelier than usual.", "A partly filled 5f shell has several states in r²SCAN, and a calculation can end in one that is up to 0.1 eV per atom above the lowest, with another gap and another ranking of the magnetic orders.", "r²SCAN puts the filled 5f levels of protactinium too high and the empty ones too low, so the real gap may be much wider than r²SCAN's, as it was by 1.5 to 2 eV in our tests of three dioxides.", "With spin–orbit coupling a gap in r²SCAN+rVV10 is usually too narrow, so it needn't be nearer the real one than the gap without.", "r²SCAN+rVV10 can choose the wrong magnetic order, or give one to a crystal that really has none."], "caution": "Some of these results are doubtful; see the notes after them.", "structure": {"cell": {"a": 7.899, "c": 10.928}, "sites": [["Cs", "4d", 0, 0.5, 0.25], ["Pa", "2a", 0, 0, 0], ["I", "4e", 0, 0, 0.2782], ["Cl", "8h", 0.2354, 0.2354, 0]], "relaxed_in": "r²SCAN+rVV10", "starting_structure": "a calculated one from the Alexandria database"}, "values": {"electron_mass_mₑ": 8.3, "electron_masses_by_direction_mₑ": {"in the ab plane": 21, "along c": 3.8}, "electron_density_of_states_mass_mₑ": 8.6, "effective_density_of_conduction_states_at_300_K_per_cm3": 6.4e+20, "conduction_bottom_at": "zone-boundary point k = (0.5, 0, 0.5)", "distance_to_the_next_conduction_band_of_its_spin_eV": 0.01, "distance_to_the_conduction_bottom_of_the_other_spin_eV": 0.47, "hole_mass_mₑ": "over 50", "hole_masses_by_direction_mₑ": {"in the ab plane": "over 50", "along c": "over 50"}, "hole_density_of_states_mass_mₑ": 22, "effective_density_of_valence_states_at_300_K_per_cm3": 2.6e+21, "valence_top_at": "zone-boundary point k = (0.5, 0.5, 0.5)", "distance_to_the_next_valence_band_of_its_spin_eV": 2.1, "distance_to_the_valence_top_of_the_other_spin_eV": 2.13}, "ground_state": {"method": "r²SCAN+rVV10", "program": "dft", "energy_above_hull_meV_per_atom": 19, "magnetic_order": "ferromagnetic", "kind_of_order_is_decided_in_this_method": false}, "notes_on_the_results": {"notes": ["The valence band comes within 0.02 eV of its top at the zone-boundary point k = (0.5, 0, 0.5) too.", "Holes, whose edge lies at the zone-boundary point k = (0.5, 0.5, 0.5): 2100 mₑ in the ab plane and 3300 along c, with a harmonic mean of 2400. Their band comes within 0.02 eV of that edge at the zone-boundary point k = (0.5, 0, 0.5), where the gap counts as direct. Their density-of-states mass, that of one band with both spins which would hold as many carriers as all their valleys do, is 22.3 mₑ. At the edge's own wavevector, the next band of its spin lies 2.46 eV lower. Among the states within 0.1 eV of the edge, that vertical distance falls to about 2.10 eV. The other spin's edge lies about 2.13 eV lower.", "The gap of these bands, 1.20 eV, is well under HSE06's, 3.29, so their edges may be other states than the real ones, or have other shapes.", "The remaining notes are on the crystal's structure and ground state.", "The ground state's moments on protactinium are the spins alone, without the orbital moments that spin–orbit coupling brings. The real moments on protactinium, and their order, may be quite different, or they may vanish.", "The magnetic order is undecided, since the lowest states are too close to rank with confidence. The spins lie 7.8 Å or more apart and hardly couple, so they would be paramagnetic at all but the lowest temperatures."], "on_the_method": {"known_error": "We have no test on magnets or on bands as narrow as its electrons' and holes', whose masses depend strongly on the functional, and whose real carriers often hop as small polarons."}}, "run_times": {"this_property": ["r²SCAN+rVV10 single point with band energies, 4 runs (9 atoms, 128 k-points, spin-polarised): from 12 s (bands at 22 k-points) to 41 s (bands at 124 k-points) on 16 vCPUs, summing to 96 s.", "r²SCAN+rVV10 single point with band energies, 2 runs (9 atoms, 128 k-points, spin-polarised): 20 s (bands at 1 k-point) and 21 s (bands at 3 k-points) on 4 vCPUs (Intel Xeon).", "BoltzTraP2, band interpolation and Boltzmann transport (9 atoms, 7 bands, 113 irreducible k-points): 5 s on 4 vCPUs (AMD EPYC).", "Together these used 29 vCPU-minutes."]}}